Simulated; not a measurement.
{"formula": "Pd2Pt3Sb2", "space_group": "C2/m", "property": "orbital make-up of the electronic states", "method": {"name": "r²SCAN, with Löwdin's projections of the states", "program": "our DFT code", "known_error": "In our tests on 61 crystals, our DFT code and VASP agreed within 0.05 eV on a centre and 1 point on a share nine times in ten, but another choice of orbitals often changes a share by 10 to 60% of itself, and typically moves a centre by 0.1 eV, or by 0.3 for an early metal's d and 0.7 for a metal's p."}, "notes": ["Our DFT code projects the states on free atoms' orbitals, made orthogonal by Löwdin's method, and our own script averages over energy, so counts and shares are approximate.", "A shell's centre is the mean energy of the middle 80% of its filled states, over all its element's atoms, and its marks are the means around their 10% and 90% points. Its count includes its share of the bonds, so a formally empty shell has one too.", "Energies are from the Fermi level, and states are counted down to −12 eV, or −17 for Sb 5s and Sb 5p. A shell may have gaps between its marks, so its centre is a mean and needn't be a level. Weight in a distant band can pull a mark far out, and the centre too.", "Densities of states are of both spins, and are converged to about 5%, except beside narrow peaks and in dips. Those at the Fermi level are averaged over about 0.1 eV, so beside a steep edge they take in its tail.", "The rest of the states lies in shells that aren't named, such as most elements' outer s, or in no orbital, as between the atoms. Most metals' empty p shells aren't projected on, so their neighbours' counts and shares take in part of that weight.", "These states are calculated without spin–orbit coupling, which would split Pt 5d and Sb 5p."], "caution": "The crystal's structure or ground state is in some doubt; see the notes after the results.", "values": {"filled_shells": {"Pd 4d": {"electrons_per_atom": 9.4, "centre_eV": -2.89, "lower_mark_eV": -5.1, "upper_mark_eV": -1.2}, "Pt 5d": {"electrons_per_atom": 9.1, "centre_eV": -3.35, "lower_mark_eV": -5.6, "upper_mark_eV": -1.3}, "Sb 5s": {"electrons_per_atom": 1.6, "centre_eV": -10.27, "lower_mark_eV": -11.8, "upper_mark_eV": -2.8}, "Sb 5p": {"electrons_per_atom": 3.1, "centre_eV": -4.8, "lower_mark_eV": -7.0, "upper_mark_eV": -1.1}}, "states_at_the_fermi_level_per_eV_per_atom": 0.4, "mean_states_per_eV_per_atom_in_ranges_from_the_fermi_level": {"−1.5 to 0 eV": 0.71, "−0.3 to 0 eV": 0.42, "0 to 0.3 eV": 0.42, "0 to 1.5 eV": 0.39}, "shares_at_the_fermi_level_percent": {"Pt 5d": 32, "Sb 5p": 24, "Pd 4d": 23, "Sb 5s": 6, "the rest": 15}, "states_at_the_fermi_level_per_eV_per_atom_of_its_element": {"Pd 4d": 0.33, "Pt 5d": 0.3, "Sb 5s": 0.086, "Sb 5p": 0.34}}, "structure": {"cell": {"a": 9.584, "b": 3.758, "c": 7.93, "beta": 118.59}, "sites": [["Pd", "4i", 0.3327, 0, 0.1431], ["Pt", "2a", 0, 0, 0], ["Pt", "4i", 0.0558, 0, 0.374], ["Sb", "4i", 0.2955, 0, 0.7317]], "relaxed_in": "r²SCAN", "starting_structure": "a calculated one from the Alexandria database"}, "ground_state": {"method": "r²SCAN", "program": "our DFT code", "energy_above_hull_meV_per_atom": 105, "magnetic_order": "none"}, "notes_on_the_results": {"notes": ["Within 1.5 eV of the Fermi level the density of states, per eV and atom and averaged over about 0.1 eV, is highest (1.22) at the lower end of that range. Within 1.5 eV of the Fermi level it is lowest (0.35) at +0.90 eV.", "The remaining notes are on the crystal's structure and ground state.", "Started from a learned potential's guess instead, DFT relaxes the crystal into another form, with space group C2/m and 17.76 Å³ per atom, which is 39 meV per atom lower, and which the energy above the hull doesn't count."]}, "run_times": {"this_property": ["Our DFT code, r²SCAN single point with density of states (7 atoms, 11×11×11 k-mesh, 20×20×20 k-mesh for the density of states): 78 s on 16 vCPUs (AMD EPYC)."]}}